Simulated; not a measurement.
{"formula": "Co5FeS8", "space_group": "F-43m", "property": "magnetic ordering temperature, exchange couplings and magnons", "method": {"name": "r²SCAN linear response, with a classical Monte Carlo", "program": "The DFT code and UppASD 6.0.2"}, "notes": ["These values belong to the calculated collinear order, which may well not be the real one, and another order would have others.", "The spins are turned slightly, with all the electrons free to relax, and the energy is mapped on E = −Σ J e·e over pairs of unit vectors, so a positive J favours parallel spins.", "In a ferrimagnet the Curie–Weiss temperature describes only the susceptibility far above the transition, and says little about the transition itself.", "The Curie–Weiss temperature is much rougher than an ordering temperature, and can have the wrong sign where couplings compete.", "A coupling's neighbours are the number of such pairs that an atom of its first site has, on average.", "An element's sites are numbered as they come in the structure.", "The remaining notes are on the crystal's structure and ground state.", "r²SCAN's large moments can open a gap in a chalcogenide or pnictide of Fe, Co or Ni that is really a metal, as FeSe is, though a real gap may also be over twice as wide.", "r²SCAN can choose the wrong magnetic order, or give one to a crystal that really has none."], "caution": "Some of these results are doubtful; see the notes after them.", "values": {"curie_temperature_K": 195, "mean_field_temperature_K": 280, "curie_weiss_temperature_K": -267, "model_keeps_the_order": true, "magnon_bandwidth_meV": 53, "spin_wave_stiffness_meV_Å2": 1010, "exchange_stiffness_pJ_per_m": 1.9, "mean_spins_with_what_they_induce_μB": {"Co1": 2.65, "Fe": 3.65}, "chief_couplings": [{"pair": "Co1–Fe", "distance_Å": 4.11, "neighbours": 4, "spins": "opposed", "J_meV": -16.8}, {"pair": "Co1–Fe", "distance_Å": 7.86, "neighbours": 4, "spins": "opposed", "J_meV": -1.8}, {"pair": "Co1–Fe", "distance_Å": 7.86, "neighbours": 8, "spins": "opposed", "J_meV": 0.4}, {"pair": "Co1–Co1", "distance_Å": 6.71, "neighbours": 12, "spins": "parallel", "J_meV": -0.33}, {"pair": "Fe–Fe", "distance_Å": 6.71, "neighbours": 4, "spins": "parallel", "J_meV": -1.0}, {"pair": "Fe–Fe", "distance_Å": 6.71, "neighbours": 8, "spins": "parallel", "J_meV": 0.0}, {"pair": "Fe–Fe", "distance_Å": 9.48, "neighbours": 2, "spins": "parallel", "J_meV": 2.3}, {"pair": "Fe–Fe", "distance_Å": 9.48, "neighbours": 4, "spins": "parallel", "J_meV": 0.4}]}, "structure": {"cell": {"a": 9.485}, "sites": [["Co", "4a", 0, 0, 0], ["Co", "16e", 0.625, 0.625, 0.625], ["Fe", "4c", 0.25, 0.25, 0.25], ["S", "16e", 0.3877, 0.3877, 0.3877], ["S", "16e", 0.863, 0.863, 0.863]], "relaxed_in": "r²SCAN", "starting_structure": "a calculated one from the Alexandria database"}, "ground_state": {"method": "r²SCAN", "program": "dft", "energy_above_hull_meV_per_atom": 11, "magnetic_order": "ferrimagnetic", "kind_of_order_is_decided_in_this_method": false}, "notes_on_the_results": {"notes": ["In this calculation it is an insulator, with a gap of 0.20 eV. That is judged on a k-mesh, between whose points so narrow a gap may close.", "All of one atom's couplings add up to: Co1 +72.1, Fe +72.8 meV. In such a sum each counts as positive where it favours this order. The model fades them out between 7 and 14 Å, and each sum is of the faded ones, though the chief couplings are given whole. In the model, parallel spins lie 73 meV per spin above this order, with the structure held.", "In the model this order is stable against every small turn, so no spiral, canting or other order lies lower.", "The magnons are from linear spin-wave theory without anisotropy. Their stiffness is the geometric mean of three principal values that run from 770 to 1700 meV Å².", "The response is on a k-mesh of 125 points, with a smearing of 0.05 eV.", "With the same couplings, quantum spins that all had one S would have mean-field and Curie–Weiss temperatures (S + 1)/S times as large as these classical ones. But the model's moments differ in size, and if the real spins do too, no such factor holds.", "For Cr, Mn, Fe and Ni, r²SCAN's couplings are usually too strong (judging by Alaei et al., arXiv:2504.15764). Classical spins order too low, which partly hides that in the temperature.", "The remaining notes are on the crystal's structure and ground state.", "The magnetic order is undecided, since the states that were compared may fill their orbitals differently.", "A distortion to a lower symmetry strains the crystal by up to 0.3% and shifts atoms by up to 0.01 Å, which is averaged out in the structure that is given."]}, "run_times": {"this_property": ["r²SCAN single point (14 atoms, 75 k-points, spin-polarised, light settings): 16 s on 4 vCPUs (AMD EPYC).", "r²SCAN single point with exchange couplings (14 atoms, 5×5×5 k-mesh, spin-polarised): 3.6 min on 16 vCPUs (Intel Xeon).", "UppASD, classical Heisenberg Monte Carlo temperature scan with the model's ground state and spin waves (2 spins and 98 couplings per cell, supercells of some thousands of spins): 91 s on 2 vCPUs (AMD EPYC).", "Together these used 62 vCPU-minutes."]}}